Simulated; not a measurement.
{"formula": "Ag2FeTeO6", "space_group": "P2_1/c", "property": "magnetic ground state among collinear orders", "method": {"name": "r²SCAN+U (U = 2.5 eV on Fe)", "program": "dft", "known_error": "On oxides and halides with a U in our tests, it told rightly whether a magnet has a net moment or is an antiferromagnet in 158 of 184, missed measured ordered moments by 0.3 μB on average, and gave an order to 10 of 11 that really have none. Its competing phases and elements may have used one too. Put on one zero, their energies agreed within 0.13 meV per atom in nine of ten, but about one magnetic run in fifty ended in another state."}, "notes": ["The moments are spins alone, and a site's is that within a sphere whose radius is about 0.4 of its atom's shortest bond.", "A label such as O1 counts that element's sites, in the structure's order.", "The values with spin–orbit coupling rest on a further run, with no atom moved and the spins started along c. All the others leave it out."], "caution": "Some of these results are doubtful; see the notes after them.", "values": {"magnetic_order": "ferrimagnetic", "kind_of_order_is_decided_in_this_method": true, "net_moment_μB_per_formula_unit": 1.0, "magnetisation_T": 0.1, "site_moments_μB": {"Ag": 0.24, "Fe": [3.96, -3.96], "O1": [0.19, 0.04], "O2": [0.09, -0.05], "O3": [0.19, 0.04]}, "spin_polarisation_at_fermi_level_percent": -100, "whole_band_gap_of_the_insulating_spin_eV": 1.47, "with_spin_orbit": {"sizes_of_spin_moments_μB": {"Ag": 0.24, "Fe": 3.95, "O": {"from": 0.04, "to": 0.19}}, "net_spin_moment_μB_per_formula_unit": 0.98}, "without_it_on_the_same_k_points": {"sizes_of_spin_moments_μB": {"Ag": 0.24, "Fe": 3.96, "O": {"from": 0.04, "to": 0.19}}, "net_spin_moment_μB_per_formula_unit": 1.0}, "list_of_orders": [{"order": "the ground state's order (spins opposed in all of the Fe–Fe pairs at 5.44 Å and none at 5.47 Å)", "energy_meV_per_magnetic_atom": -36}, {"order": "parallel spins with the moments on Ag reversed", "energy_meV_per_magnetic_atom": -4.6}, {"order": "parallel spins", "energy_meV_per_magnetic_atom": 0}, {"order": "parallel spins with other moments on Ag", "energy_meV_per_magnetic_atom": 3.0}]}, "structure": {"cell": {"a": 5.475, "b": 5.462, "c": 9.401, "beta": 125.55}, "sites": [["Ag", "4e", 0.2514, 0.0075, 0.7496], ["Fe", "2a", 0, 0, 0], ["Te", "2d", 0.5, 0, 0.5], ["O", "4e", 0.1696, 0.1728, 0.4801], ["O", "4e", 0.2972, 0.0148, 0.253], ["O", "4e", 0.3086, 0.6889, 0.4801]], "relaxed_in": "r²SCAN+U (U = 2.5 eV on Fe)", "starting_structure": "a calculated one from the Alexandria database"}, "ground_state": {"method": "r²SCAN+U", "program": "dft", "energy_above_hull_meV_per_atom": 77}, "notes_on_the_results": {"notes": ["By their coarse meshes of k-points, the list's energies can be several meV off.", "The polarisation is averaged over about 0.1 eV, and is negative since it favours the minority spin.", "Spins are opposed in all of the Fe–Fe pairs at 5.44 Å and in none at 5.47 Å.", "This is the lowest state found from 20 collinear starts. The list's distances and energies, per Fe, are from rougher runs with fewer k-points, on the structure relaxed from parallel spins. With the two compared states relaxed and with the full k-points, this state lies 39 meV per Fe below the state that is the list's zero. The list leaves out further states, from −29 up.", "In its magnetic order, a distortion strains the crystal by up to 0.2% and shifts atoms by up to 0.03 Å, which is averaged out in the structure that is given.", "The electrons with a U may settle in several states, and this is the lowest that a search found in this cell.", "It is a half-metal, with its gap in the majority spin.", "The crystal comes out as a metal with its U, which suits insulators: a U favours moments, and an order of charges or orbitals that would open a gap can be missed."]}}